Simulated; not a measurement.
{"formula": "K2MgSnSe4", "space_group": "I-42m", "property": "band gap under pressure", "method": {"name": "r²SCAN+rVV10, from cells of slightly less and more volume with the shape and atoms relaxed, at 0 K", "program": "dft", "known_error": "In our tests of r²SCAN on nine mostly stiff crystals without moments, the gap's dE/d ln V was on average 1.0 eV from the measured one and its dE/dP 7 meV per GPa, though a soft crystal's error per GPa can be many times that."}, "notes": ["The slopes leave out spin–orbit coupling, which can change them.", "The remaining notes are on the crystal's structure and ground state.", "The gap in r²SCAN+rVV10 is typically 20 to 30% too narrow, by our tests."], "values": {"gap_slope_with_pressure_meV_per_GPa": 44.0, "gap_slope_with_log_volume_eV": -1.14, "least_direct_gap_slope_with_log_volume_eV": -1.28, "hydrostatic_bulk_modulus_GPa": 25.8}, "structure": {"cell": {"a": 8.037, "c": 6.811}, "sites": [["K", "4c", 0, 0.5, 0], ["Mg", "2a", 0, 0, 0], ["Sn", "2b", 0, 0, 0.5], ["Se", "8i", 0.1709, 0.1709, 0.2582]], "relaxed_in": "r²SCAN+rVV10", "starting_structure": "a calculated one, made by putting other elements into a structure from the Materials Project or the Crystallography Open Database and relaxing it with the learned potential PET-OMat"}, "ground_state": {"method": "r²SCAN+rVV10", "program": "dft", "energy_above_hull_meV_per_atom": 0, "band_gap_eV": 2.46, "band_gap_with_spin_orbit_eV": 2.38, "magnetic_order": "none"}, "notes_on_the_results": {"notes": ["With 2% less and more volume (steps of 0.02 in ln V), and the shape and atoms relaxed, the pressure changes by +0.54 and −0.49 GPa, which is a bulk modulus of 25.8 GPa. Each 1% of volume changes a by 0.39% and c by 0.21%.", "The r²SCAN+rVV10 gap changes by +22 meV when squeezed and by −23 meV when stretched, so dE/d ln V is −1.14 eV and dE/dP is 44.0 meV per GPa.", "The least direct gap changes by +25 meV when squeezed and by −26 meV when stretched, so its dE/d ln V is −1.28 eV and its dE/dP is 49.4 meV per GPa."]}, "run_times": {"this_property": ["r²SCAN+rVV10 relaxation in a fixed cell, 5 runs (8 atoms, 192 k-points): from 4 s (1 step) to 8 s (4 steps) on 16 vCPUs (AMD EPYC), summing to 31 s.", "r²SCAN+rVV10 single point with band energies, 3 runs (8 atoms, 45 k-points, bands at 40 k-points): 11 s each on 4 vCPUs (AMD EPYC), summing to 33 s.", "Together these used 10 vCPU-minutes."]}}